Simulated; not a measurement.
{"formula": "VPd2Cu", "space_group": "I4/mmm", "property": "magnetic ground state among collinear orders", "method": {"name": "r²SCAN", "program": "dft", "known_error": "On metals of V to Ni other than oxides and halides in our tests, it told rightly whether a magnet has a net moment or is an antiferromagnet in 82 of 96, made strong magnets' net moments 14% too large on average, and gave moments to 13 of 22 that have no magnetic order. Its competing phases and elements may have used any of our builds. Put on one zero, their energies agreed within 0.13 meV per atom in nine of ten, but about one magnetic run in fifty ended in another state."}, "notes": ["The moments are spins alone, and a site's is that within a sphere whose radius is about 0.4 of its atom's shortest bond.", "Plain r²SCAN's moments in the antiferromagnetic metals that we tested were about right where the measured ones are large, but 1 to 2 μB too high where those are about 2 μB or less. Plain r²SCAN also gives moments, small or large, to many metals that have no magnetic order."], "caution": "Some of these results are doubtful; see the notes after them.", "structure": {"cell": {"a": 3.846, "c": 7.445}, "sites": [["V", "2a", 0, 0, 0], ["Pd", "4d", 0, 0.5, 0.25], ["Cu", "2b", 0, 0, 0.5]], "relaxed_in": "r²SCAN", "starting_structure": "a calculated one, made by putting other elements into a structure from the Materials Project or the Crystallography Open Database and relaxing it with the learned potential PET-OMat"}, "values": {"magnetic_order": "antiferromagnetic", "kind_of_order_is_decided_in_this_method": true, "net_moment_μB_per_formula_unit": 0.0, "site_moments_μB": {"V": [1.76, -1.76]}, "list_of_orders": [{"order": "the ground state's order (spins opposed in all of the V–V pairs at 3.86 Å, half at 4.59 Å and all at 7.39 Å)", "energy_meV_per_magnetic_atom": -121}, {"order": "spins opposed in all of the V–V pairs at 3.86 Å, half at 4.59 Å and none at 7.39 Å", "energy_meV_per_magnetic_atom": -107}, {"order": "spins opposed in half of the V–V pairs at 3.86 Å, 3/4 at 4.59 Å and none at 7.39 Å", "energy_meV_per_magnetic_atom": -49}, {"order": "spins opposed in none of the V–V pairs at 3.86 Å, all at 4.59 Å and none at 7.39 Å (1.4 μB on V)", "energy_meV_per_magnetic_atom": -23}, {"order": "parallel spins", "energy_meV_per_magnetic_atom": 0}]}, "ground_state": {"method": "r²SCAN", "program": "dft", "energy_above_hull_meV_per_atom": 0}, "notes_on_the_results": {"notes": ["By their coarse meshes of k-points, the list's energies can be several meV off.", "Spins are opposed in all of the V–V pairs at 3.85 Å and in half at 4.61 Å. The spins form (111) layers 1.3 Å apart, two up and two down.", "This is the lowest state found from seven collinear starts. The list's distances and energies, per V, are from rougher runs with fewer k-points, on the structure relaxed from parallel spins. With the two compared states relaxed and with the full k-points, this state lies 113 meV per V below parallel spins. The list leaves out further states, from −22 up."]}}